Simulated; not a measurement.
{"formula": "Ag7AsS6", "space_group": "P2_13", "property": "point defect", "of": {"defect": "S vacancy", "site_is_one_of": [["S", "4a", 0.217, 0.217, 0.217], ["S", "4a", 0.4819, 0.4819, 0.4819], ["S", "4a", 0.8691, 0.8691, 0.8691], ["S", "12b", 0.1294, 0.1219, 0.8631]]}, "method": {"name": "r²SCAN supercell at one k-point, searched from several starting structures in PBEsol, corrected for its size, and set against HSE06's band edges", "program": "VASP 6.6.1, with our DFT code for the band edges and the permittivity, and pydefect 0.10.1 for the correction", "known_error": "Seven anion vacancies' levels were 0.6 eV from measured ones on average; formation energies were 0.5 eV off for Schottky and Frenkel pairs, nearly all in halides, and a like calculation of neutral oxygen vacancies was 0.8 eV off."}, "notes": ["The remaining notes are on the crystal's structure and ground state.", "r²SCAN puts Cu's and Ag's filled d levels too high, so such a compound's gap is typically 0.6 to 1.1 eV too narrow, and can close."], "caution": "Some of these results are doubtful; see the notes after them.", "structure": {"cell": {"a": 10.51}, "sites": [["Ag", "4a", 0.349, 0.349, 0.349], ["Ag", "12b", 0.0126, 0.2792, 0.0097], ["Ag", "12b", 0.0742, 0.8998, 0.7353], ["As", "4a", 0.7482, 0.7482, 0.7482], ["S", "4a", 0.217, 0.217, 0.217], ["S", "4a", 0.4819, 0.4819, 0.4819], ["S", "4a", 0.8691, 0.8691, 0.8691], ["S", "12b", 0.1294, 0.1219, 0.8631]], "relaxed_in": "r²SCAN", "starting_structure": "a measured one from the Crystallography Open Database"}, "values": {"stable_charges": null, "transition_levels": null, "formation_energy_with_fermi_level_at_valence_band_top_eV": null, "formation_energy_with_fermi_level_in_mid_gap_eV": null}, "ground_state": {"method": "r²SCAN", "program": "our DFT code", "energy_above_hull_meV_per_atom": 0, "magnetic_order": "none"}, "notes_on_the_results": {"notes": ["Charges from +2 to 0 were calculated, in a supercell of 56 atoms whose images lie 10.5 Å apart. There, at one mean-value k-point, away from Γ, VASP relaxed six defect structures with PBEsol, and then, with r²SCAN, the best at each charge that the defect held. A relaxation stops, often at its first step in the second functional, once it is predicted to gain under 4 meV more in the first or 8 meV in the second, and that gain is counted. One that runs out of steps may have up to 50 meV left. The size correction (after Kumagai and Oba) uses a static permittivity of 17.1. Of the four sites that S has, only three were calculated.", "The band edges are HSE06's, by our DFT code, 1.5 eV apart. Aligned by the mean electrostatic potential, HSE06's valence-band top lies 0.48 eV below r²SCAN's, and its conduction-band bottom 0.18 eV above r²SCAN's, whose gap is 0.83 eV with the supercell's settings. Unless it is said below, a deep level stays put while those edges move, so its depth changes by that edge's shift.", "The defect's levels aren't settled, since at a charge of +2 and 0 the whole cell rearranged. Started from the same rearrangement, the perfect supercell gains nothing that matters in PBEsol, so the rearrangement is the defect's own, and reaches too far for this cell.", "These further numbers aren't settled. States at a charge of +2 and 0 aren't counted, since the whole cell rearranged. If they are counted, then by r²SCAN's own states, at +2 and 0, the charge is 0 throughout the gap, and the uncounted state at a charge of +2 misses being stable by 0.00 eV. A carrier in a wide orbital is counted from its band edge there, and moves with it from r²SCAN to HSE06. The energy of so spread a hole depends on the cell. At its one k-point, the perfect crystal's highest filled level lies 0.07 eV below the valence-band top. The formation energy in mid-gap is then 0.58 eV, under the conditions of growth that favour the defect most."]}, "run_times": {"this_property": ["Our DFT code, r²SCAN single point (56 atoms, 3×3×3 k-mesh): 19 s on 16 vCPUs (AMD EPYC).", "Our DFT code, HSE06 single point with band energies (56 atoms, 4 k-points, bands at 1 k-point): 3.6 min on 32 vCPUs (AMD EPYC).", "Our DFT code, r²SCAN single point with band energies (56 atoms, 3×3×3 k-mesh, bands at 4 k-points): 23 s on 16 vCPUs (AMD EPYC).", "Our DFT code, r²SCAN DFPT Γ-point phonons, permittivity and Born charges with their ground state (56 atoms, 3×3×3 k-mesh, further k-points of its own for the field's response): 18 min on 16 vCPUs (AMD EPYC).", "pydefect, finite-size charge corrections, 4 runs: 3 s each on 4 vCPUs (AMD EPYC), summing to 12 s.", "Its runs, timed or not, include those on the perfect crystal, and any on an element, but not those behind its hull of competing phases."]}}